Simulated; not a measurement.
{"material": "amorphous Nb₇₂Ge₁₄Zr₁₄ oxide", "nominal_atomic_percent": {"Ge": 4.17, "Nb": 21.43, "O": 70.24, "Zr": 4.17}, "how_its_cells_were_made": "The learned potential PET-MAD-S 1.6 cooled 6 melts of about 101 atoms (starting temperature 3000 to 3900 K) at 65 to 87 K/ps, with its pressure corrected to DFT's, to 45% of their starting temperature, and then to 300 K in a few ps. VASP, in r²SCAN+rVV10 without spin, then relaxed each glass's atoms and volume at 0 K. Springs kept the hot anions from pairing. So fast a quench leaves more disorder than a real glass has, and the composition may really crystallise or unmix.", "cell": "Number 5 of 6. One cell's values scatter about the glass's.", "atoms_in_the_cell": {"Ge": 5, "Nb": 22, "O": 73, "Zr": 4}, "structure": {"method": "A learned potential's quench, last relaxed in r²SCAN+rVV10 by our DFT code.", "cubic_cell_side_angstrom": 11.71, "positions_angstrom": {"Ge": [[3.63, 5.54, 3.14], [7.86, 1.2, 3.26], [5.85, 3.49, 3.27], [11.07, 1.61, 3.1], [6.9, 6.29, 2.63]], "Nb": [[3.68, 0.92, 1.76], [7.59, 6.8, 10.79], [0.61, 6.64, 7.39], [11.54, 3.46, 9.56], [0.68, 4.25, 4.93], [4.73, 9.11, 10.72], [6.42, 10.33, 1.75], [11.15, 6.42, 0.24], [7.82, 9.07, 4.21], [4.29, 8.32, 4.02], [9.9, 2.47, 6.66], [6.66, 2.72, 0.22], [2.7, 1.98, 7.28], [1.66, 3.88, 1.68], [0.19, 10.97, 6.95], [7.34, 11.49, 10.0], [5.43, 4.41, 8.86], [9.51, 8.75, 8.4], [1.03, 9.22, 10.13], [10.67, 0.27, 11.49], [10.12, 9.14, 2.15], [6.42, 10.34, 7.2]], "O": [[10.57, 3.64, 5.4], [1.17, 7.82, 8.94], [2.05, 4.69, 3.67], [6.47, 5.55, 10.05], [0.33, 5.23, 1.47], [1.77, 3.22, 11.65], [5.94, 9.26, 3.51], [10.2, 10.26, 7.27], [1.85, 0.53, 6.62], [5.31, 5.8, 7.62], [7.08, 1.56, 10.46], [6.55, 0.39, 8.16], [0.31, 0.47, 3.98], [8.27, 7.46, 9.05], [7.36, 6.6, 1.01], [4.95, 9.39, 0.97], [8.0, 9.16, 2.07], [3.75, 1.06, 11.66], [1.42, 2.64, 8.94], [3.22, 4.97, 1.5], [5.18, 6.66, 2.8], [6.6, 2.16, 4.22], [2.77, 9.48, 10.75], [11.03, 1.24, 1.4], [2.44, 6.92, 6.9], [5.43, 10.59, 9.94], [4.88, 7.66, 5.57], [3.62, 3.92, 8.73], [4.3, 7.69, 9.56], [5.11, 3.35, 10.72], [8.2, 1.9, 6.33], [11.02, 1.06, 6.82], [6.39, 3.18, 7.94], [10.95, 1.99, 10.55], [10.63, 7.56, 7.4], [5.29, 2.82, 1.75], [9.21, 11.63, 10.27], [2.51, 11.3, 2.17], [10.56, 9.06, 9.79], [10.25, 7.35, 1.74], [0.5, 7.87, 11.54], [7.83, 10.04, 8.64], [7.14, 10.96, 0.16], [9.47, 1.62, 3.85], [7.59, 9.23, 6.08], [2.9, 7.1, 3.53], [7.74, 4.03, 0.06], [0.97, 10.42, 8.53], [4.58, 4.35, 4.09], [7.18, 4.6, 3.01], [6.01, 11.47, 5.8], [11.47, 4.89, 10.7], [7.72, 7.22, 3.91], [0.17, 3.18, 3.16], [7.63, 11.19, 3.43], [7.72, 1.7, 1.61], [9.66, 9.35, 4.03], [4.25, 2.16, 6.26], [6.55, 8.33, 10.88], [4.9, 9.4, 7.51], [3.51, 1.23, 8.8], [2.66, 2.33, 2.44], [0.41, 11.01, 11.04], [5.35, 0.12, 2.3], [0.73, 9.88, 5.59], [0.41, 5.08, 8.22], [0.34, 5.95, 5.53], [10.06, 3.33, 8.32], [0.23, 9.44, 2.56], [9.5, 6.52, 11.1], [1.61, 3.37, 6.21], [3.2, 9.75, 4.32], [9.96, 10.51, 0.9]], "Zr": [[6.19, 1.66, 6.54], [4.21, 7.43, 7.54], [1.37, 10.51, 3.71], [3.24, 2.54, 10.29]]}}, "density": {"method": "The volume that VASP's r²SCAN+rVV10 gave after the learned potential's quench.", "known_error": "It was 4% from the measured density (root mean square) in 45 oxide glasses and dense films.", "g_per_cm3": 4.07}, "thermal_conductivity": {"method": "Calculated by the harmonic theory of Allen and Feldman, in r²SCAN+rVV10 without spin, by our plane-wave PAW DFT code. That relaxed the cell's atoms again at its volume, to 0.003 eV/Å, and found its force constants by perturbation theory, at 500 eV and Γ. They were interpolated to 4×4×4 wavevectors, with the long-ranged forces of the Born charges. A mode's diffusivity sums its couplings to the others by the heat flux, and we gave that sum's delta function a Gaussian's standard deviation of 1 meV, which is four spacings of the lower half of the modes. The modes have Bose–Einstein statistics, and the structure is frozen at every temperature. Anharmonicity, the long free paths of sound waves, any electrons' heat and a film's interfaces are left out.", "known_error": "It usually reads low, and it failed its check on films. For about 55 bulk oxide glasses at room temperature, it gave a median 0.8 of the measured value, and 0.65 to 1.1 for eight in ten. About a quarter of those were measured as diffusivities, which we multiplied by our own heat capacities. For 19 oxide and nitride films the median was 0.8 too, but that range was 0.5 to 1.6, and it predicted the changes between one laboratory's films no better than assuming none. In–Zn and In–Ga–Zn oxides read 0.45 to 0.75, and no oxide of Hf or Zr could be checked. Other temperatures are nearly unchecked, and the cold values can be much lower still, as Si₃N₄'s was at 100 K.", "at_300_k_w_per_m_k": 0.711, "along_x_y_and_z_at_300_k_w_per_m_k": [0.705, 0.758, 0.67], "by_temperature_w_per_m_k": {"100 K": 0.396, "150 K": 0.522, "200 K": 0.607, "250 K": 0.667, "300 K": 0.711, "400 K": 0.769, "500 K": 0.804, "600 K": 0.825}}, "dielectric_response": {"method": "Perturbation theory in r²SCAN+rVV10 by our DFT code, on a shifted 2×2×2 mesh, with the ions' part from the harmonic modes at Γ. One soft mode can dominate that part in a cell.", "known_error": "These weren't themselves checked against measurements. In 356 oxide cells both constants were a median 2% above those of a method in VASP, whose static constant erred by about 25% against measured oxides. That one was 1.6 to 1.8 times too high for five of nine films with much La or Zr, and only 0.4 to 0.6 of the four highest measured constants, those of Nb₂O₅, SrTa₂O₆, LaLuO₃ and a bismuth borate.", "electronic_dielectric_constant": 3.98, "static_dielectric_constant": 17.5, "mean_born_charges_e": {"Ge": 3.75, "Nb": 6.01, "O": -2.38, "Zr": 5.64}}, "run_times": ["r²SCAN+rVV10 relaxation, perturbation theory with a field and Allen–Feldman sums in our DFT code (104 atoms): 758 s on 16 vCPUs (AMD EPYC)."]}